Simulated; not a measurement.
{"formula": "IrPdB", "space_group": "Fdd2", "property": "dilute substitutional solute", "of": {"solute": "Nb"}, "method": {"name": "r²SCAN supercell, relaxed in a fixed cell and corrected for its strain", "program": "dft", "known_error": "In pure non-magnetic metals, plain r²SCAN missed 22 measured heats of solution by 0.13 eV on average and up to 0.5, 32 changes of volume by 0.6 Å³ and up to 3.8, with transition metals' the worst, and 18 bindings with a vacancy by 0.07 eV and up to 0.2, and all three heats at saturation were 0.3 to 0.7 eV too high; no compound was checked."}, "notes": ["One atom of Nb took the place of one of Pd or Ir or B in a supercell of 60 atoms that repeats every 9.5 Å, and the atoms were relaxed in the fixed cell. Each of three unlike sites was calculated.", "The values leave out spin–orbit coupling."], "caution": "Some of these results are doubtful; see the notes after them.", "values": {"replaces": "Pd", "heat_of_solution_from_its_element_eV": -1.47, "chemical_potential_of_the_replaced_atom_for_that_heat_from_its_element_eV": -0.4, "heat_of_solution_at_saturation_eV": 0.35, "change_of_volume_Å3_per_solute_atom": 2.7}, "structure": {"cell": {"a": 8.793, "b": 10.174, "c": 6.645}, "sites": [["Ir", "16b", 0.0121, 0.1328, 0], ["Pd", "16b", 0.0878, 0.1148, 0.5909], ["B", "16b", 0.0604, 0.236, 0.2679]], "relaxed_in": "r²SCAN", "starting_structure": "a measured one from the Crystallography Open Database"}, "ground_state": {"method": "r²SCAN", "program": "dft", "energy_above_hull_meV_per_atom": 0, "magnetic_order": "none"}, "notes_on_the_results": {"notes": ["Its heat of solution on Pd is −1.47 eV, counted from bcc Nb (space group Im-3m), so dissolving it gives off heat. That is for the growth of the host that favours the solute most, with a chemical potential, counted from the element at 0 K, of −0.40 eV for Pd, in equilibrium with solid IrB (structure by analogy). The heat would be −0.32 eV on Ir and 1.72 eV on B, in the growth that favours each. So those differences needn't be site preferences. The Nb prefers the site of Pd to that of Ir by 1.18 eV where the host is grown poorest in Pd, the site of Pd to that of Ir by 1.15 eV where it is poorest in Ir, and the site of Pd to that of Ir by 1.34 eV where it is poorest in B. At saturation the heat on Pd is 0.35 eV, with chemical potentials, counted from the elements at 0 K, of −1.68 eV for Nb and −0.26 eV for Pd, in equilibrium with solid Nb₅B₁₂ from our own calculations, solid Pd₂B from the Materials Project and solid NbIr₃ from the Materials Project. That heat depends on how stable solid Nb₅B₁₂ really is, for which only a predicted structure was used. The higher the heat at saturation, the less dissolves.", "With the Nb on Pd, relaxing moves the nearest atoms: 3 B by 0.07 to 0.20 Å outwards. The Nb ends 0.16 Å off the site, and as nearest neighbours has 3 B at 2.47 to 2.63 Å, 3 Pd at 2.64 to 2.78 Å and 5 Ir at 2.76 to 2.90 Å. By the cell's stress and the host's bulk modulus, each atom of Nb would swell the crystal by 2.7 Å³, or 22% of a mean atom's volume. The Nb has next to no moment.", "On Ir the Nb would change the volume by +3.8 Å³, and has 4 B at 2.33 to 2.43 Å, 3 Pd at 2.66 to 2.78 Å and 2 Ir at 2.69 Å.", "With the Nb on B, a check fails. Of the 15 atoms over 5.2 Å away, it moves 1 by more than the 0.5 Å that is allowed. The largest such move is Pd's 0.52 Å, so the supercell may be too small for it, or the crystal unstable. That bears only on a much dearer site's figure.", "No site between the atoms was calculated. Each cell was relaxed again after the Nb had been pushed 0.3 Å off its place, so that no symmetry could hold it. That gained no more than 0.02 eV. A lower form may still have been missed. Zero-point motion and the entropy of vibrations are left out."]}, "run_times": {"this_property": ["Choice of a supercell: 3 s on 16 vCPUs (AMD EPYC).", "r²SCAN single point, 9 runs: from 39 s (12 atoms, 960 k-points) to 5.2 min (60 atoms, 192 k-points) on 16 vCPUs (AMD EPYC), summing to 20 min.", "r²SCAN relaxation in a fixed cell, 9 runs (60 atoms, 24 k-points): from 63 s (5 steps) to 2.2 min (10 steps) on 16 vCPUs (AMD EPYC), summing to 13 min.", "Together these used 8.6 vCPU-hours.", "Its runs, timed or not, include those on the perfect crystal, but not any shared ones behind its elements' energies and its competing phases."]}}